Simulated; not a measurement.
{"formula": "TiFe3Co4", "space_group": "Pmmm", "property": "orbital make-up of the electronic states", "method": {"name": "r²SCAN, with Löwdin's projections of the states", "program": "our DFT code", "known_error": "In our tests on 61 crystals, our DFT code and VASP agreed within 0.05 eV on a centre and 1 point on a share nine times in ten, but another choice of orbitals often changes a share by 10 to 60% of itself, and typically moves a centre by 0.1 eV, or by 0.3 for an early metal's d and 0.7 for a metal's p."}, "notes": ["Our DFT code projects the states on free atoms' orbitals, made orthogonal by Löwdin's method, and our own script averages over energy, so counts and shares are approximate.", "A shell's centre is the mean energy of the middle 80% of its filled states, over all its element's atoms, and its marks are the means around their 10% and 90% points. Its count includes its share of the bonds, so a formally empty shell has one too.", "Energies are from the Fermi level, and states are counted down to −12 eV, or −17 for Ti 3d. A shell may have gaps between its marks, so its centre is a mean and needn't be a level. Weight in a distant band can pull a mark far out, and the centre too.", "Densities of states are of both spins, and are converged to about 5%, except beside narrow peaks and in dips. Those at the Fermi level are averaged over about 0.1 eV, so beside a steep edge they take in its tail.", "The rest of the states lies in shells that aren't named, such as most elements' outer s, or in no orbital, as between the atoms. Most metals' empty p shells aren't projected on, so their neighbours' counts and shares take in part of that weight.", "The remaining notes are on the crystal's structure and ground state.", "r²SCAN puts the magnetic metals Cr, Fe and Co too low in energy beside many of their compounds, so one that has been made can seem unstable, most of all where that element is among its competing phases.", "r²SCAN can give a metal moments that are too large, or that the real one lacks, and can choose the wrong order."], "values": {"filled_shells": {"Ti 3d": {"electrons_per_atom": 3.0, "centre_eV": -2.7, "lower_mark_eV": -4.9, "upper_mark_eV": -0.5}, "Fe 3d": {"electrons_per_atom": 6.6, "centre_eV": -3.63, "lower_mark_eV": -5.5, "upper_mark_eV": -1.8}, "Co 3d": {"electrons_per_atom": 7.8, "centre_eV": -2.94, "lower_mark_eV": -4.9, "upper_mark_eV": -1.6}}, "states_at_the_fermi_level_per_eV_per_atom": 0.35, "mean_states_per_eV_per_atom_in_ranges_from_the_fermi_level": {"−1.5 to 0 eV": 0.42, "−0.3 to 0 eV": 0.29, "0 to 0.3 eV": 0.55, "0 to 1.5 eV": 1.28}, "shares_at_the_fermi_level_percent": {"Fe 3d": 35, "Ti 3d": 25, "Co 3d": 20, "the rest": 21}, "states_at_the_fermi_level_per_eV_per_atom_of_its_element": {"Ti 3d": 0.69, "Fe 3d": 0.33, "Co 3d": 0.14}}, "structure": {"cell": {"a": 2.888, "b": 4.049, "c": 8.126}, "sites": [["Ti", "1a", 0, 0, 0], ["Fe", "1c", 0, 0, 0.5], ["Fe", "2r", 0, 0.5, 0.2535], ["Co", "1f", 0.5, 0.5, 0], ["Co", "1h", 0.5, 0.5, 0.5], ["Co", "2s", 0.5, 0, 0.2568]], "relaxed_in": "r²SCAN", "starting_structure": "a calculated one from the Alexandria database"}, "ground_state": {"method": "r²SCAN", "program": "our DFT code", "energy_above_hull_meV_per_atom": 25, "magnetic_order": "ferromagnetic"}, "notes_on_the_results": {"notes": ["Within 1.5 eV of the Fermi level the density of states, per eV and atom and averaged over about 0.1 eV, is highest (1.95) at +1.25 eV. Within 1.5 eV of the Fermi level it is lowest (0.21) at −0.60 eV."]}, "run_times": {"this_property": ["Our DFT code, r²SCAN single point with density of states (8 atoms, 540 k-points, 2,944-point k-mesh for the density of states, spin-polarised): 88 s on 16 vCPUs (Intel Xeon)."]}}